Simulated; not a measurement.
{"formula": "Na3LiTc2O6", "space_group": "C2/m", "property": "altermagnetism and spin splitting", "method": {"name": "r²SCAN", "program": "dft", "known_error": "Its classing of a given order agreed with a second analysis for all 137 antiferromagnets in our tests, so it is as sure as the calculated order and structure."}, "notes": ["The remaining notes are on the crystal's structure and ground state.", "r²SCAN can choose the wrong magnetic order, or give one to a crystal that really has none."], "caution": "The crystal's structure or ground state is in some doubt; see the notes after the results.", "structure": {"cell": {"a": 5.272, "b": 9.142, "c": 5.608, "beta": 108.23}, "sites": [["Na", "2a", 0, 0, 0], ["Na", "4g", 0, 0.3412, 0], ["Li", "2d", 0, 0.5, 0.5], ["Tc", "4h", 0, 0.1674, 0.5], ["O", "4i", 0.2195, 0, 0.7054], ["O", "8j", 0.2442, 0.325, 0.7077]], "relaxed_in": "r²SCAN", "starting_structure": "a calculated one from the Open Quantum Materials Database"}, "values": {"is_altermagnet": false, "largest_spin_moment_within_a_sphere_μB": 1.7}, "ground_state": {"method": "r²SCAN", "program": "dft", "energy_above_hull_meV_per_atom": 0, "magnetic_order": "antiferromagnetic"}, "notes_on_the_results": {"notes": ["In the calculated order, spins are opposed in all of the Tc–Tc pairs at 3.04 Å and in all at 3.06 Å. The real crystal's pattern can be another.", "It isn't an altermagnet, since an inversion takes one spin's atoms to the other's, which makes the two spins' bands the same at every k-point. None of the orders that were searched is one.", "The remaining notes are on the crystal's structure and ground state.", "Without a U, the gap in r²SCAN of a compound with moments on an open d shell can be several times too narrow."]}}